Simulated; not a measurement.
{"film": "Mo5Si3", "face": "Mo₅Si₃(110)", "precursor": "MoBr4", "co_reactants": ["SiH4"], "about": "A calculated cycle of thermal atomic layer deposition (ALD), in growth on one face of the film itself, so it says nothing of nucleation on another material. Its values are calculated, and use a measurement only where they say so. The precursor and the process may never have been tried, and volatility wasn't calculated. * marks an adsorbed species, (g) a gas and (s) a solid. Formulas show which atoms are joined, and no multiple bonds.", "caveat": "In rev-vdW-DF2's tests of this slab with Cl, CO and an adatom, a finer k-mesh than the energies' moved an energy of adsorption by up to 0.01 eV (0.7%), a wider cell (where the site was the same) by 0.010 eV (0.5%), and more held layers by 0.11 eV (5.8%), where the percentages are of those energies' mean size.", "series": ["Thermal ALD on Mo₅Si₃(110) with SiH4, in which the metal's precursor changes", "Thermal ALD on Mo₅Si₃(110) from MoBr4, in which the co-reactant changes", "Thermal ALD from MoBr4 and SiH4, in which the film or its face changes"], "conditions": "MoBr4 at 10 Pa for 2 s, then SiH4 at 100 Pa for 10 s, each followed by 5 s in vacuum.", "method": {"slab": "The slab was cut from the crystal at rev-vdW-DF2's lattice (a = 9.661, c = 4.905 Å), and is 6.8 Å thick, with its lowest 39% of atoms held and Si outermost. In rev-vdW-DF2 it had the lowest surface energy of 18 endings of 3 low-index faces that aren't polar, each in its smallest cell, at chemical potentials midway between those of the film's equilibria with its two neighbouring solids.", "dft": "Plane-wave PAW DFT in our DFT code. Each adsorbed fragment and each step was calculated alone on a slab about 11 to 14 Å wide. Learned potentials proposed poses and paths, and rev-vdW-DF2 gave the structures and the adsorbates' harmonic vibrations. r²SCAN+rVV10, optB88-vdW and RPBE are single points on those. optB88-vdW is close kin to rev-vdW-DF2, so their agreement shows little. RPBE has no dispersion, and can leave a molecule unbound on those structures, which acts as a false barrier to its landing, so its kinetics means little for bulky precursors.", "network": "The steps were listed by rule: the loss of each ligand, the scissions of small fragments, chosen transfers of H and of ligands, and the ways to volatile products. A step outside that list may be faster. A metal complex or silane that any of our cycles doses is taken only in the pose in which it lands, even where a step makes it on the face. Some have a form that is lower by 0.2 to about 2 eV, so such a step can be far too slow.", "rates": "Harmonic transition-state theory, on the adsorbates' own modes less a saddle's lowest, with those under 50 cm⁻¹ raised to that, and ideal gases with their full entropy. There's no tunnelling, and equivalent paths count once. Diffusion and a molecule's landing in its adsorbed state are assumed to have no barrier. An atom joins or leaves a solid, with no barrier, as a bare adatom. On a flat face a lone one usually lies well above the solid, so the last ligand may leave more easily at a real step or island. A metal atom can also do so with one of the face's O, as at a kink, and in a further run with one halogen. Either can give etching, which may or may not be real. Where DFT's layers of a compound film's own elements, or of Al or Zn, gather into islands, atoms also pass straight between those and the solids, which can speed etching as well as growth, though a step's values are a lone adatom's. Other atoms first have to leave theirs.", "simulation": "Our own mean-field rate equations, with 15 sites a nm² and nothing fitted to measurements, ran from the clean face for up to 100 cycles. Residues can go on building up for thousands, so even a growth that isn't marked as still changing may later fall, or stop. By-products never return, one with a metal, Si or B but no C or H leaves no faster than its vapour pressure in that functional allows (where it isn't also a reactant, and the calculated solids and 100 Pa of O2 can make it up; RPBE's is often many powers of ten above the others', and can give false etching), and the face keeps its structure. In a cycle, residues stay on top and block the face, and a solid that their chemical potentials favour is only noted. The precursor was also run by itself, on the steps that all its cycles on this face share, and once more with its metal's carbides, nitrides, oxides and phosphides free to grow and one atomic layer of the film within reach. Any carbon of its own can also become graphite, with no barrier, in a third such run, and in no other. In those three its own O, and its N except on a nitride, are crowded as its other fragments are. No other solid has a surface of its own, so the model can miss the growth of an oxide that ends a real window. The cycles ended sooner only where they repeated exactly, or were very slow to integrate. Any others are marked as still changing if their deposit varied by over 5% plus 0.005 atoms a nm² in the last 30, unless they swing. A swing's mean can depend on the time steps. The metal and each calculated compound of the film's two elements can grow, with no barrier to nucleation or to mixing, though a bare metal atom reaches a compound only through its pure solid, and one atomic layer of the earlier film can react in each cycle, or in the whole of a reactant's run by itself. Many windows rest on that depth. Si or B that nothing takes up stays adsorbed, so its dose limits itself by assumption. Bare foreign adatoms that are under 1e-20 a site name no solid, unless the face also holds islands of them, or bare carbon chains.", "crowding": "A fragment's binding weakens as in DFT's layers of it, or of one with the same two or more atoms other than H, and steeply beyond the densest, which a small cell can make too sharp for a large ligand. Any other, and NH3, is raised by the layer's spreading pressure times its van der Waals footprint, and if it's volatile by at most its binding. Any attraction in DFT's layers is left out, unless single atoms gather into islands. A gas with a calculated vapour pressure counts as volatile above 1e-4 Pa, a sharp switch that can itself start or stop the growth. Only this cycle's own layers lend their curves, so another cycle on this face may crowd the same fragment differently. A molecule that may lie on top of the layer takes almost no room, so one that evaporates slowly can pile up past a layer. A metal complex's saddle is raised as its reactants are, and any other by the mean of its two sides. There are no hydrogen bonds between unlike species, so NH3 and H2O are hindered too much. In 5678 of our rev-vdW-DF2 calculations of a fragment or a saddle in a layer of another, made after this rule was chosen, the mean rise was 0.52 eV, and 0.80 eV by this rule, whose mean error was 0.50 eV (77% of the rises' mean size). 40% of those layers were of O, CO, Cl or F, and 75% on pure metals. A full layer can jam, since a step's products need their whole size in it, which can give a false lack of growth. Growth can be very sensitive to those sizes: making one residue 7% smaller cut one cycle's a hundredfold, and giving fragments that differ only in H their own sizes, in place of one, moved some onsets by over 200 K, in several functionals alike. The model also assumes that H crowds only H, that bare metal atoms crowd only each other, that a co-reactant's own O, N, halogen, Si, B, Al or Zn species crowd only each other (but for O beside a halide or oxide precursor), and that all the rest crowd each other. In DFT's layers those groups do crowd each other. The assumption stands in for a real layer's defects and for reactions on top of it, so the groups' amounts can add up to more than a real face holds. One further run has a single group."}, "checks_against_measurements": ["This model missed our pass mark against published processes (70% of each outcome right, and temperatures within 50 K, better than guessing their median and 75% in order). So did an earlier version, whose cases guided its changes. It ran at its own doses, on flat faces, and is fitted to no case, but wasn't built blind to any. Growth counted, self-limited or not, at any temperature that the paper tried, unless one foreign solid stayed favoured. The figures are rev-vdW-DF2's. Its new cases are too few for a pass. Of 6 processes that grew the metal, it grew it in 3, but all of those are just old cases with one more dose. In 6 that grew an oxide or a nitride, it grew no metal, but nothing else either. For 7 precursors, its temperatures of decomposition were a mean 219 K from the published ones (42% of the absolute temperature; +162 K with its sign), or 120 K (23%; +40 K) if their carbon can become graphite, against 85 K for guessing their median. Many of the published ones are only upper bounds, and one is disputed. On the old cases, which are no test of the changes, it grew the metal in 19 of the 24 that did (RPBE in 4, and rev-vdW-DF2 in 2 if every adsorbate crowds every other), and wrongly in 3 of the 11 that didn't. It was off by 78 K (16%; +58 K) in 18 lowest reported temperatures of growth, against 47 K for guessing, and by 267 K (50%; +255 K) in 8 of decomposition, or 126 K (24%; +37 K) with graphite, against 86 K. Temperatures outside 50 to 650 °C count as those ends, and without graphite 9 of the 15 precursors didn't decompose below 650 °C. Most of the processes that grew the metal burn the ligands of Ru, Rh or Ir, and none confirms the model's growth from a chloride, or of a silicide or an aluminide.", "The model also missed our pass mark on published processes for Co, Cu, Ni, Pt, W and four nitrides, with no silicide or aluminide among them. They were listed beforehand, but the model was then changed after runs on closely related cycles, and a few weren't calculated. In rev-vdW-DF2 it grew the metal in 13 of 15 that did (7 if every adsorbate crowds every other, and 4 in RPBE), though two of those were only a Cu precursor's own decomposition. The count stayed at 13 until more of nitrogen's steps were added, which made it 14, but that came after these results had been seen, so the gain is no test. It grew the metal in just 2 of 12 more that had been set aside as poorer tests. It grew a conducting nitride in 2 of 10 that did, and only from 450 °C. Of 28 that gave an oxide, another nitride or nothing, it wrongly grew the conductor in 11 (4 with that crowding), and nothing in 14. With O₂ or O₃ as the only co-reactant, all 12 processes of Co, Cu, Ni and W really gave oxides, but it gave the metal in 7. It was off by a mean 122 K (23% of the absolute temperature; +89 K with its sign) in 11 lowest reported temperatures of growth, most of all on the nitrides, against 79 K for guessing their median. In 11 temperatures of decomposition, many only bounds and none on Cu or Ni, it was off by 264 K (51%; +264 K), or 135 K (26%; +84 K) with graphite, against 66 K. Those figures count as 650 °C the 2 that didn't grow below that, and the 7 that didn't decompose (1 with graphite).", "Against the tabulated enthalpies of 26 whole reactions of 12 precursors (halides, carbonyls and RuO₄), for each molecule of precursor, the mean absolute error was 1.57 eV (47% of the mean size) in rev-vdW-DF2, 1.59 (47%) in r²SCAN+rVV10, 1.94 (57%) in optB88-vdW and 1.76 (52%) in RPBE. Every one was too far uphill in every method, so the methods' spread doesn't show this error. VASP repeated three of them in all but RPBE, and was a further 0.05 to 0.36 eV uphill (2% to 13% of the error). In rev-vdW-DF2, 93 differences between them of over 0.3 eV (5.1 on average) were 15% off, and 95% had the right sign. So rev-vdW-DF2 missed our pass mark (0.5 eV and 15%). For 3 that burn two precursors' ligands, the mean absolute error was 5.53 eV (8.9% of the mean size) in rev-vdW-DF2, 4.46 (7.1%) in r²SCAN+rVV10, 5.67 (9.1%) in optB88-vdW and 4.88 (7.8%) in RPBE. So rev-vdW-DF2 missed our pass mark (the same).", "Against 15 barriers of small molecules on Ru, Rh, Ir and NiAl, derived from measurements (three are those of functionals that match molecular beams, one of them RPBE), the mean absolute error was 0.41 eV (46% of the mean size) in rev-vdW-DF2, 0.50 (55%) in r²SCAN+rVV10, 0.35 (39%) in optB88-vdW and 0.16 (18%) in RPBE. On average rev-vdW-DF2 put the 7 from the gas 0.56 eV (77%) too low, the 5 splittings on the surface 0.29 eV (31%) too low and the 3 recombinations 0.28 eV (22%) too high. In rev-vdW-DF2, 29 differences between them of over 0.2 eV (0.87 on average) were 58% off, and 86% had the right sign. So rev-vdW-DF2 missed our pass mark (0.2 eV and 25%, with differences under 50% off and 85% right in sign). RPBE met it. Trends between faces are barely tested. No measured case had a halogen, a precursor or a large ligand, or was on Mo or a silicide.", "Against 9 binding energies of H, O and small molecules on Ru, Rh and Ir, derived from measurements, the mean absolute error was 0.33 eV (29% of the mean size) in rev-vdW-DF2, 0.49 (43%) in r²SCAN+rVV10, 0.33 (29%) in optB88-vdW and 0.29 (25%) in RPBE. In rev-vdW-DF2, all of them were too strong. RPBE's error is mostly that of NH₃ and two alkanes, which it binds too weakly or not at all. In rev-vdW-DF2, 7 differences between them of over 0.2 eV (0.61 on average) were 25% off, and 100% had the right sign. So rev-vdW-DF2 missed our pass mark (0.2 eV and 25%, with differences under 50% off and 85% right in sign). Trends between faces are barely tested. No measured case had a halogen, a precursor or a large ligand, or was on Mo or a compound."], "this_network": {"fragments": 25, "steps": {"with a saddle": 26, "with no saddle on their lowest proposed path": 4, "with an estimated top": 3, "dropped, since a fragment of theirs falls apart by itself": 1}, "layers": 6}, "how_steps_are_given": "Each functional's list is the reaction energy and the barrier (electronic, in eV), and log10 of the rate constant per second at 200, 300 and 400 °C. All are for the bare face, and count from reactants that lie apart, so crowding changes them. A rate is the constant times each reactant's coverage, and a landing's is for one site at its dose's pressure. The bonds and the prefactor are rev-vdW-DF2's, and the prefactor goes with the electronic barrier at 300 °C. The lists of fastest steps rank only scissions, chosen transfers and desorption, and not additions or most other reverse steps, which may be faster.", "cycle": {"simulation": "rev-vdW-DF2's at 425 °C", "outcome": "self-limited growth, off the film's composition", "its last cycle's balance for each Mo atom, to two figures, without traces but with side reactions, which an endless supply of gas can make huge": "8.7 MoBr4(g) + 7.8 SiH4(g) → MoSi2(s) + 7.7 MoBr3(g) + 5.8 SiBr2(g) + 16 H2(g)", "doubt": "For its gases to leave at 425 °C, the model's crowding has to weaken their binding: MoBr3's by at least 2.5 eV. On a real face they may stay, or react in another way.", "route": "One closed route along that cycle's net flows, for one unit of MoSi2. Others run beside it, so its net reaction needn't be the balance.", "net": {"reaction": "MoBr4(g) + 4 SiH4(g) → MoSi2(s) + 2 SiBr2(g) + 8 H2(g)", "electronic energy, and free energy at 200, 300 and 400 °C with each gas at 1 bar, in eV": {"rev-vdW-DF2": [-1.43, -4.36, -4.91, -5.47], "r²SCAN+rVV10": [-0.5, -3.43, -3.98, -4.54], "optB88-vdW": [-0.75, -3.68, -4.23, -4.79], "RPBE": [-0.62, -3.55, -4.1, -4.66]}, "agreement": "The functionals agree on the sign at 300 °C, where they differ by up to 0.93 eV, or 22% of its mean size.", "by_other_methods": {"about": "Enthalpy at 298 K, partly from measurement. The gases and the solid's free atoms are in each method, in Gaussians, with rev-vdW-DF2's vibrations. The atoms condense by their elements' measured enthalpies of sublimation (CRC Handbook, 2000), and a compound forms from its elements in rev-vdW-DF2. It has no spin–orbit coupling, whose lowering of a heavy atom would put deposition further downhill. No rate or simulation uses it. Against the tabulated enthalpies of 12 reductions of gaseous halides and oxides by H₂, the mean absolute error was 0.46 eV (20% of the mean size) in ωB97M-V, 0.55 (23%) in ωB97M(2) and 0.35 (15%) in CCSD(T). So ωB97M-V missed our pass mark (0.5 eV and 15%). On the 26 reactions by which the slabs' methods were checked, the mean absolute error was 0.72 eV (21% of the mean size) in ωB97M-V, 0.85 (25%) in ωB97M(2) and 0.32 (9.4%) in CCSD(T). On the 3 that burn ligands, the mean absolute error was 1.68 eV (2.7% of the mean size) in ωB97M-V, 1.68 (2.7%) in ωB97M(2) and 0.32 (2.1%) in CCSD(T) (on the 1 that gave a value). No scored case had Rh or Ir.", "enthalpy_at_25_°C_eV": {"CCSD(T)": -2.19, "ωB97M-V": -2.22, "ωB97M(2)": -1.73}}}, "doses": [{"dose": "MoBr4", "sum": "MoBr4(g) + 4 Si* → MoSi2(s) + 2 SiBr2(g)", "steps": [{"step": "MoBr4(g) → MoBr4*", "rev-vdW-DF2": [-3.17, 0.0, 3.6, 3.6, 3.5], "r²SCAN+rVV10": [-3.04, 0.0, 3.6, 3.6, 3.5], "optB88-vdW": [-3.13, 0.0, 3.6, 3.6, 3.5], "RPBE": [-1.44, 0.0, 3.6, 3.6, 3.5]}, {"step": "MoBr4* → MoBr3* + Br*, with no saddle by assumption", "note": "Many starts of MoBr4* fell apart as they relaxed on the learned potential PET-MAD, so the simulation lets it split and rejoin with no saddle, beside any path that has one. DFT didn't test that.", "reaction_energy_eV": {"rev-vdW-DF2": -2.21, "r²SCAN+rVV10": -2.31, "optB88-vdW": -2.1, "RPBE": -1.96}}, {"step": "MoBr3* → MoBr2* + Br*", "rev-vdW-DF2": [-0.35, 0.46, 7.3, 8.1, 8.7], "r²SCAN+rVV10": [-0.41, 0.45, 7.4, 8.2, 8.8], "optB88-vdW": [-0.33, 0.49, 7.0, 7.9, 8.6], "RPBE": [-0.2, 0.5, 6.9, 7.8, 8.5], "bonds_at_the_saddle": "Mo–Br 4.01 Å", "log10_prefactor": 12.2}, {"step": "MoBr2* → MoBr* + Br*", "rev-vdW-DF2": [0.49, 1.37, -1.7, 0.8, 2.6], "r²SCAN+rVV10": [0.52, 1.46, -2.7, 0.0, 1.9], "optB88-vdW": [0.46, 1.36, -1.6, 0.9, 2.7], "RPBE": [0.39, 1.13, 0.9, 3.0, 4.5], "bonds_at_the_saddle": "Mo–Br 3.88 Å", "log10_prefactor": 12.9}, {"step": "MoBr* → Mo* + Br*", "rev-vdW-DF2": [0.52, 1.34, -1.3, 1.1, 2.9], "r²SCAN+rVV10": [0.58, 1.43, -2.3, 0.3, 2.2], "optB88-vdW": [0.5, 1.32, -1.1, 1.3, 3.1], "RPBE": [0.45, 1.15, 0.7, 2.8, 4.3], "bonds_at_the_saddle": "Mo–Br 3.49 Å", "log10_prefactor": 12.9}, {"step": "Br* + Si* → SiBr*", "times": "2", "rev-vdW-DF2": [0.26, 1.01, 2.1, 3.9, 5.3], "r²SCAN+rVV10": [0.26, 1.18, 0.2, 2.4, 4.0], "optB88-vdW": [0.2, 0.95, 2.7, 4.5, 5.7], "RPBE": [0.1, 1.1, 1.1, 3.1, 4.6], "bonds_at_the_saddle": "Si–Br 2.64 Å", "log10_prefactor": 12.8}, {"step": "SiBr* + Br* → SiBr2*", "times": "2", "rev-vdW-DF2": [0.48, 1.05, 1.7, 3.6, 5.0], "r²SCAN+rVV10": [0.52, 1.16, 0.5, 2.6, 4.1], "optB88-vdW": [0.44, 1.04, 1.8, 3.7, 5.1], "RPBE": [0.39, 1.02, 2.0, 3.9, 5.2], "bonds_at_the_saddle": "Br–Si 2.74 Å", "log10_prefactor": 12.9}, {"step": "SiBr2* → SiBr2(g)", "times": "2", "rev-vdW-DF2": [2.64, 2.64, -10.1, -5.4, -2.1], "r²SCAN+rVV10": [2.96, 2.96, -13.5, -8.2, -4.5], "optB88-vdW": [2.63, 2.63, -10.0, -5.3, -2.0], "RPBE": [1.8, 1.8, -1.2, 2.0, 4.2], "log10_prefactor": 17.8}, {"step": "Mo* → Mo(s)", "reaction_energy_eV": {"rev-vdW-DF2": -1.62, "r²SCAN+rVV10": -1.6, "optB88-vdW": -1.6, "RPBE": -1.41}}, {"step": "1/2 Mo(s) + Si* → 1/2 MoSi2(s)", "times": "2", "reaction_energy_eV": {"rev-vdW-DF2": -0.9, "r²SCAN+rVV10": -0.98, "optB88-vdW": -0.83, "RPBE": -0.88}}]}, {"dose": "SiH4", "sum": "4 SiH4(g) → 8 H2(g) + 4 Si*", "steps": [{"step": "SiH4(g) → SiH4*", "times": "4", "rev-vdW-DF2": [-1.12, 0.0, 5.2, 5.1, 5.1], "r²SCAN+rVV10": [-1.26, 0.0, 5.2, 5.1, 5.1], "optB88-vdW": [-1.0, 0.0, 5.2, 5.1, 5.1], "RPBE": [-0.52, 0.0, 5.2, 5.1, 5.1]}, {"step": "SiH4* → SiH3* + H*, with no saddle by assumption", "times": "4", "note": "Many starts of SiH4* fell apart as they relaxed on the learned potential PET-MAD, so the simulation lets it split and rejoin with no saddle, beside any path that has one. DFT didn't test that.", "reaction_energy_eV": {"rev-vdW-DF2": -0.72, "r²SCAN+rVV10": -0.73, "optB88-vdW": -0.76, "RPBE": -0.71}}, {"step": "SiH3* → SiH2* + H*", "times": "4", "rev-vdW-DF2": [0.0, 0.61, 6.9, 7.9, 8.7], "r²SCAN+rVV10": [0.0, 0.59, 7.1, 8.1, 8.8], "optB88-vdW": [0.0, 0.64, 6.5, 7.6, 8.4], "RPBE": [0.01, 0.56, 7.4, 8.3, 9.0], "bonds_at_the_saddle": "Si–H 1.83 Å", "log10_prefactor": 13.3}, {"step": "SiH2* → SiH* + H*", "times": "4", "rev-vdW-DF2": [-0.3, 0.32, 9.5, 10.0, 10.4], "r²SCAN+rVV10": [-0.38, 0.19, 10.9, 11.2, 11.4], "optB88-vdW": [-0.24, 0.39, 8.8, 9.4, 9.9], "RPBE": [-0.25, 0.24, 10.3, 10.7, 10.9], "bonds_at_the_saddle": "Si–H 1.88 Å", "log10_prefactor": 12.8}, {"step": "SiH* → Si* + H*", "times": "4", "rev-vdW-DF2": [0.0, 0.35, 9.8, 10.4, 10.8], "r²SCAN+rVV10": [0.0, 0.4, 9.2, 9.9, 10.4], "optB88-vdW": [0.08, 0.36, 9.7, 10.3, 10.7], "RPBE": [-0.04, 0.26, 10.7, 11.2, 11.5], "bonds_at_the_saddle": "Si–H 2.01 Å", "log10_prefactor": 13.5}, {"step": "2 H* → H2*", "times": "8", "note": "Its top is the highest of several saddles.", "rev-vdW-DF2": [1.01, 1.18, 2.1, 4.3, 6.0], "r²SCAN+rVV10": [1.17, 1.29, 0.9, 3.4, 5.2], "optB88-vdW": [0.96, 1.14, 2.5, 4.7, 6.3], "RPBE": [0.86, 1.11, 2.8, 5.0, 6.5], "bonds_at_the_saddle": "H–H 0.76 Å", "log10_prefactor": 14.8}, {"step": "H2* → H2(g)", "times": "8", "rev-vdW-DF2": [0.06, 0.06, 11.4, 11.4, 11.3], "r²SCAN+rVV10": [0.05, 0.05, 11.5, 11.4, 11.4], "optB88-vdW": [0.07, 0.07, 11.3, 11.2, 11.2], "RPBE": [-0.01, 0.0, 12.2, 12.0, 11.8], "log10_prefactor": 11.9}]}]}, "competing_reactions": {"fastest_steps_of_each_reactant_and_ligand": {"MoBr4*": [{"step": "MoBr4* + Si* → MoBr3* + SiBr*", "note": "Its top isn't a converged saddle, but is held where a learned potential's was.", "rev-vdW-DF2": [-1.95, 0.0, 13.0, 13.1, 13.1], "r²SCAN+rVV10": [-2.05, 0.0, 13.0, 13.1, 13.1], "optB88-vdW": [-1.9, 0.0, 13.0, 13.1, 13.1], "RPBE": [-1.86, 0.0, 13.0, 13.1, 13.1], "log10_prefactor": 13.1}, {"step": "MoBr4* → MoBr3* + Br*, with no saddle by assumption", "values": "as above"}, {"step": "MoBr4* → MoBr3* + Br*", "note": "Its lowest proposed path had no saddle. Any further barrier is the height of a pose on that path over the lowest one.", "rev-vdW-DF2": [-2.21, 0.36, 9.0, 9.8, 10.3], "r²SCAN+rVV10": [-2.31, 0.28, 9.9, 10.5, 10.9], "optB88-vdW": [-2.1, 0.41, 8.5, 9.3, 9.9], "RPBE": [-1.96, 0.69, 5.6, 6.9, 7.9], "log10_prefactor": 12.9}, {"step": "MoBr4* → MoBr4(g)", "rev-vdW-DF2": [3.17, 3.17, -14.7, -9.0, -5.0], "r²SCAN+rVV10": [3.04, 3.04, -13.2, -7.8, -4.0], "optB88-vdW": [3.13, 3.13, -14.2, -8.6, -4.7], "RPBE": [1.44, 1.44, 3.8, 6.2, 7.9], "log10_prefactor": 18.9}], "SiH4*": [{"step": "SiH4* → SiH3* + H*, with no saddle by assumption", "values": "as above"}, {"step": "SiH4* → SiH3* + H*", "note": "Its top isn't a converged saddle, but is held where a learned potential's was.", "rev-vdW-DF2": [-0.72, 0.2, 10.9, 11.3, 11.6], "r²SCAN+rVV10": [-0.73, 0.23, 10.6, 11.1, 11.4], "optB88-vdW": [-0.76, 0.16, 11.4, 11.7, 11.9], "RPBE": [-0.71, 0.22, 10.7, 11.1, 11.4], "log10_prefactor": 13.1}, {"step": "SiH4* → SiH4(g)", "rev-vdW-DF2": [1.12, 1.12, 4.3, 6.3, 7.6], "r²SCAN+rVV10": [1.26, 1.26, 2.8, 5.1, 6.6], "optB88-vdW": [1.0, 1.0, 5.6, 7.3, 8.5], "RPBE": [0.52, 0.52, 10.7, 11.6, 12.2], "log10_prefactor": 16.1}]}, "the_precursor_alone": {"about": "One dose and purge of the precursor on the clean face at 400 °C, in rev-vdW-DF2's simulation.", "gases_given_off_less_taken_up_per_nm2": {"MoBr4(g)": -3.5, "MoBr3(g)": 0.56, "SiBr2(g)": 0.36, "Br2(g)": 0.0088}, "left_on_each_nm2": {"MoBr3*": 3.0, "SiBr2*": 1.3, "Br*": 0.079}, "doubt": "For its gases to leave at 400 °C, the model's crowding has to weaken their binding: MoBr3's by at least 2.6 eV. On a real face they may stay, or react in another way.", "one_of_its_routes": "3/8 Mo5Si3(s) + MoBr4(g) → 5/8 Mo3Si(s) + MoBr3* + 1/2 SiBr2*", "steps": [{"step": "MoBr4(g) → MoBr4*", "values": "as above"}, {"step": "MoBr4* → MoBr3* + Br*, with no saddle by assumption", "values": "as above"}, {"step": "3/4 Mo5Si3(s) → 5/4 Mo3Si(s) + Si*", "times": "1/2", "reaction_energy_eV": {"rev-vdW-DF2": 0.93, "r²SCAN+rVV10": 1.01, "optB88-vdW": 0.9, "RPBE": 0.94}}, {"step": "Br* + Si* → SiBr*", "times": "1/2", "values": "as above"}, {"step": "SiBr* + Br* → SiBr2*", "times": "1/2", "values": "as above"}]}, "by_thermodynamics": {"about": "Each reactant's most favourable overall reaction by itself or with the film, whatever its rate, among the calculated solids and this network's gases, by rev-vdW-DF2's free energy at 300 °C.", "MoBr4": {"reaction": "Mo5Si3(s) + MoBr4(g) → 2 Mo3Si(s) + SiBr4(g)", "electronic energy, and free energy at 200, 300 and 400 °C with each gas at 1 bar, in eV": {"rev-vdW-DF2": [-1.4, -1.19, -1.15, -1.11], "r²SCAN+rVV10": [-1.17, -0.96, -0.91, -0.87], "optB88-vdW": [-1.31, -1.1, -1.06, -1.01], "RPBE": [-1.0, -0.79, -0.75, -0.7]}, "agreement": "The functionals agree on the sign at 300 °C, where they differ by up to 0.40 eV, or 41% of its mean size."}, "SiH4": {"reaction": "1/7 Mo5Si3(s) + SiH4(g) → 5/7 MoSi2(s) + 2 H2(g)", "electronic energy, and free energy at 200, 300 and 400 °C with each gas at 1 bar, in eV": {"rev-vdW-DF2": [-0.77, -1.26, -1.35, -1.44], "r²SCAN+rVV10": [-0.77, -1.25, -1.34, -1.44], "optB88-vdW": [-0.55, -1.04, -1.13, -1.22], "RPBE": [-0.56, -1.04, -1.13, -1.23]}, "agreement": "The functionals agree on the sign at 300 °C, where they differ by up to 0.22 eV, or 18% of its mean size."}}, "decomposition_in_the_gas": {"method": "Single points in Gaussian bases in our DFT code, on PBE0-D3(BJ) structures, for the single steps that a search with the learned potential OrbMol-v2 found likeliest. Saddles have transition-state theory's rates, and bonds that break without one a ceiling, from rejoining at every collision. The rates are for 10 Pa of the vapour in 100 Pa of N2, and are forward ones alone, so less is lost where the products rejoin. Surfaces, chains and routes of several steps aren't counted, and can be far faster. Against 5 measured rates of silanes' and aluminium alkyls' eliminations at high pressure, the rates were off by a mean factor of 18.1 in ωB97M-V, 19.8 in PBE0-D3(BJ) and 86.0 in r²SCAN-D4. As free-energy barriers, in ωB97M-V, 8 differences between them of over 0.2 eV (0.68 on average) were 29% off, and 100% had the right sign. So ωB97M-V missed our pass mark (tenfold, with differences under 50% off and 85% right in sign). No transition metal's rate was checked, nor the slowing at low pressure. These rates aren't in the simulation.", "MoBr4": {"fastest_at_400_°C": "MoBr4 → MoBr3 + Br", "log10 of a ceiling on the calculated channels' forward rate per second at 200, 300 and 400 °C": {"ωB97M-V": [-12.1, -7.7, -4.7], "PBE0-D3(BJ)": [-14.4, -9.6, -6.3], "r²SCAN-D4": [-16.7, -11.4, -7.8], "ωB97M(2)": [-14.8, -9.8, -6.5], "CCSD(T)": [-13.7, -9.0, -5.8]}}, "SiH4": {"fastest_at_400_°C": "SiH4 → SiH2 + H2", "doubts": ["This molecule is one of the check's. At 837 °C and high pressure, ωB97M-V's rate for single molecules is 7.4 times too slow."], "log10 of the calculated channels' forward rate per second at 200, 300 and 400 °C": {"ωB97M-V": [-13.9, -9.4, -6.3], "PBE0-D3(BJ)": [-14.8, -10.2, -6.9], "r²SCAN-D4": [-15.2, -10.5, -7.2], "ωB97M(2)": [-14.9, -10.2, -7.0], "CCSD(T)": [-14.4, -9.8, -6.7]}}}}, "simulated_growth": {"about": "Simulated every 25 °C. Growth is the metal's atoms a nm² in the last cycle, and counts from 0.15. It's unlimited, as in chemical vapour deposition, if it's over 30 or if a dose of the precursor by itself still deposits over a quarter as much after 200 to 1,900 s of it, on the shared steps, which lack any traps or routes that this cycle's add. That deposit may then still be changing, by tenfold or more. What one reactant deposits otherwise is named at about that share, and etching is a net loss of the metal. Such rates assume an endless supply of gas. Self-limited growth needn't be saturated, since the cycle may clear the residues that stop a reactant by itself. A window is where growth is self-limited, the metal's share of the deposit is within 9 at.% of the film's, the precursor doesn't go on depositing with its residues, and no foreign solid is named. One is named only if it's favoured at the end of every dose (in unlimited growth, of the precursor's), among the elements and the incomplete set of compounds, nearly all binary, that were calculated. The face also has to hold over one atom a nm² of each of its foreign elements, even if only in whole ligands, so a solid may be favoured within a window too. Of several, the one that gains most for each of its atoms is named, though another may be more stable. Where the cycles swing, and no solid passes that test in all of them, one that passes it in over half of them is named. All four functionals put every checked deposition from a halide, a carbonyl or RuO4 too far uphill, by about half of its enthalpy's mean size, so a lack of growth, or etching, may be false even where they agree.", "doubt": "Any metal from the precursor by itself grows at this compound face's rates, though it would soon cover the face, so such growth may be false. MoBr3 leaves as fast as its vapour pressure in the model allows at 350 to 450 °C in rev-vdW-DF2; 400 to 500 °C in r²SCAN+rVV10; 375 to 475 °C in optB88-vdW. That rate is an upper bound, and the pressure can be several powers of ten off, so any etching, onset or end of growth there is unsure.", "rev-vdW-DF2": {"outcomes": {"50 to 400 °C": "no growth of Mo5Si3", "425 to 450 °C": "self-limited growth, off the film's composition", "475 to 650 °C": "self-limited growth, off the film's composition; a dose converts or removes nearly all of the main solid within reach, so the amounts may depend on that assumed depth"}, "°C": [100, 150, 200, 250, 300, 350, 400], "Mo in a cycle": [0, 0, 0, 0, 0, 0, 0.12], "Si in a cycle": [0, 0, 0, 0, 0, 0, 0.24], "Mo from the precursor alone": [0, 0, 0, 0, 0, 0, 0], "where_the_layer_swings_from_cycle_to_cycle_so_that_the_last_ones'_mean_is_given": "450 °C", "at_400_°C_where_the_cycles_give_no_growth": {"left_on_each_nm2": {"Si*": 18, "MoBr3*": 2.6, "MoBr2*": 0.4, "Br*": 0.057}, "most_limiting_step": "MoBr* → Mo* + Br*, in the dose and purge of MoBr4. Its barrier on the bare face is 1.34 eV. Made ten times faster both ways, it raises the growth a few cycles later from 0.12 to 0.71, the most of 12 tried that pile up no residue. Over the last 20 of 200 more cycles the mean growth is 0.71 with that haste, and 0.12 without. It makes a bare adatom, which real growth may not need."}}, "r²SCAN+rVV10": {"outcomes": {"50 to 450 °C": "no growth of Mo5Si3", "475 to 500 °C": "self-limited growth, off the film's composition", "525 to 650 °C": "self-limited growth, off the film's composition; a dose converts or removes nearly all of the main solid within reach, so the amounts may depend on that assumed depth"}, "°C": [100, 150, 200, 250, 300, 350, 400], "Mo in a cycle": [0, 0, 0, 0, 0, 0, 0], "Si in a cycle": [0, 0, 0, 0, 0, 0, 0], "Mo from the precursor alone": [0, 0, 0, 0, 0, 0, 0], "at_400_°C_where_the_cycles_give_no_growth": {"left_on_each_nm2": {"Si*": 18, "MoBr3*": 2.9}, "most_limiting_step": "MoBr3* → MoBr3(g), in the dose and purge of MoBr4. Its barrier on the bare face is 5.14 eV. Made ten times faster both ways, it raises the growth a few cycles later from 5.7e-05 to 0.0046, the most of 20 tried that pile up no residue. Over the last 20 of 200 more cycles the mean growth is 0.0046 with that haste, and 5.7e-05 without. The gas's vapour pressure may be what limits it."}}, "optB88-vdW": {"outcomes": {"50 to 400 °C": "no growth of Mo5Si3", "425 to 450 °C": "self-limited growth, off the film's composition", "475 to 650 °C": "self-limited growth, off the film's composition; a dose converts or removes nearly all of the main solid within reach, so the amounts may depend on that assumed depth"}, "°C": [100, 150, 200, 250, 300, 350, 400], "Mo in a cycle": [0, 0, 0, 0, 0, 0, 0.11], "Si in a cycle": [0, 0, 0, 0, 0, 0, 0.22], "Mo from the precursor alone": [0, 0, 0, 0, 0, 0, 0], "at_400_°C_where_the_cycles_give_no_growth": {"left_on_each_nm2": {"Si*": 18, "MoBr3*": 2.5, "MoBr2*": 0.4, "Br*": 0.17}, "most_limiting_step": "MoBr* → Mo* + Br*, in the dose and purge of SiH4. Its barrier on the bare face is 1.32 eV. Made ten times faster both ways, it raises the growth a few cycles later from 0.11 to 0.48, the most of 12 tried that pile up no residue. Over the last 20 of 200 more cycles the mean growth is 0.48 with that haste, and 0.11 without. It makes a bare adatom, which real growth may not need."}}, "RPBE": {"outcomes": {"50 to 275 °C": "no growth of Mo5Si3", "300 to 375 °C": "self-limited growth, off the film's composition", "400 to 550 °C": "self-limited growth, off the film's composition; a dose converts or removes nearly all of the main solid within reach, so the amounts may depend on that assumed depth", "575 to 650 °C": "etching; a dose converts or removes nearly all of the main solid within reach, so the amounts may depend on that assumed depth"}, "°C": [100, 150, 200, 250, 300, 350, 400], "Mo in a cycle": [0, 0, 0, 0, 0.24, 5.5, 6.4], "Si in a cycle": [0, 0, 0, 0, 0.48, 11, 13], "Mo from the precursor alone": [0, 0, 0, 0, 0, 0.0055, 0], "at_275_°C_where_the_cycles_give_no_growth": {"left_on_each_nm2": {"Si*": 18, "MoBr3*": 2.7, "MoBr2*": 0.24}, "most_limiting_step": "MoBr* → Mo* + Br*, in the dose and purge of SiH4. Its barrier on the bare face is 1.15 eV. Made ten times faster both ways, it raises the growth a few cycles later from 0.021 to 0.13, the most of 16 tried that pile up no residue. Over the last 20 of 200 more cycles the mean growth is 0.13 with that haste, and 0.021 without. It makes a bare adatom, which real growth may not need."}}, "rev-vdW-DF2, if every adsorbate crowds every other": {"50 to 125 °C": "no growth of Mo5Si3, with solid MoBr2 favoured", "150 to 400 °C": "no growth of Mo5Si3", "425 to 625 °C": "self-limited growth, off the film's composition", "650 °C": "unlimited growth, off the film's composition; a dose converts or removes nearly all of the main solid within reach, so the amounts may depend on that assumed depth"}, "rev-vdW-DF2, if a metal atom can join or leave the film with one halogen, as at a kink": {"50 to 250 °C": "no growth of Mo5Si3", "275 to 400 °C": "self-limited growth, off the film's composition", "425 to 500 °C": "self-limited growth, off the film's composition; a dose converts or removes nearly all of the main solid within reach, so the amounts may depend on that assumed depth", "525 to 625 °C": "unlimited growth, off the film's composition; a dose converts or removes nearly all of the main solid within reach, so the amounts may depend on that assumed depth", "650 °C": "unlimited growth, off the film's composition"}}, "one_simulated_cycle": {"about": "Cycle 22 of rev-vdW-DF2's simulation at 425 °C, on each nm². Only the largest amounts are given.", "doses": [{"dose": "MoBr4", "gases_given_off_less_taken_up": {"MoBr4(g)": -8.2, "MoBr3(g)": 7.2, "SiBr2(g)": 5.1}, "left_after_its_purge": {"Si*": 11, "MoBr2*": 1.4, "MoBr3*": 1.3, "Br*": 0.38}, "change_in_solids": {"MoSi2(s)": 0.52}}, {"dose": "SiH4", "gases_given_off_less_taken_up": {"H2(g)": 15, "SiH4(g)": -7.4, "SiBr2(g)": 0.42, "HBr(g)": 0.0069}, "left_after_its_purge": {"Si*": 17, "MoBr2*": 1.3, "MoBr3*": 0.88, "Br*": 0.82}, "change_in_solids": {"MoSi2(s)": 0.43}}]}, "simulated_window_up_to_400_°C": {"rev-vdW-DF2": "none", "r²SCAN+rVV10": "none", "optB88-vdW": "none", "RPBE": "none", "agreement": "No functional has one.", "rev-vdW-DF2, if every adsorbate crowds every other": "none", "rev-vdW-DF2, if a metal atom can join or leave the film with one halogen, as at a kink": "none", "self-limited growth, without the window's other conditions": {"rev-vdW-DF2": "none", "r²SCAN+rVV10": "none", "optB88-vdW": "none", "RPBE": "300 to 400 °C"}}}